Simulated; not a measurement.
{"formula": "LuBi2O4Br", "space_group": "P4/mmm", "property": "orbital make-up of the electronic states", "method": {"name": "r²SCAN, with Löwdin's projections of the states", "program": "our DFT code", "known_error": "In our tests on 61 crystals, our DFT code and VASP agreed within 0.05 eV on a centre and 1 point on a share nine times in ten, but another choice of orbitals often changes a share by 10 to 60% of itself, and typically moves a centre by 0.1 eV, or by 0.3 for an early metal's d and 0.7 for a metal's p."}, "notes": ["Our DFT code projects the states on free atoms' orbitals, made orthogonal by Löwdin's method, and our own script averages over energy, so counts and shares are approximate.", "A shell's centre is the mean energy of the middle 80% of its filled states, over all its element's atoms, and its marks are the means around their 10% and 90% points. Its count includes its share of the bonds, so a formally empty shell has one too.", "What a shell has below the lowest energy that is counted, as in the 2s bands of N, O and F, is left out, so its count can be short.", "Energies are from the valence-band top, and states are counted down to −12 eV, or −17 for Bi 6s. A shell may have gaps between its marks, so its centre is a mean and needn't be a level. Weight in a distant band can pull a mark far out, and the centre too.", "The shares of the highest filled and the lowest empty state are means over any states that are degenerate with them. Those within 0.3 eV can differ, since a flatter band nearby can outweigh that state.", "The rest of the states lies in shells that aren't named, such as most elements' outer s, or in no orbital, as between the atoms. Most metals' empty p shells aren't projected on, so their neighbours' counts and shares take in part of that weight.", "The d shell of Lu is wide enough to take in part of the neighbours' states, so its weight in the filled states can be too high.", "r²SCAN puts Lu's filled 4f levels too high, so their centre is too shallow, and their share of the highest filled states can be too high.", "These states are calculated without spin–orbit coupling, which would split Bi 6p, Br 4p and Lu 4f.", "The remaining notes are on the crystal's structure and ground state.", "The gap in r²SCAN is typically 20 to 30% too narrow, by our tests.", "With spin–orbit coupling a gap in r²SCAN is usually too narrow, so it needn't be nearer the real one than the gap without."], "structure": {"cell": {"a": 3.848, "c": 9.24}, "sites": [["Lu", "1a", 0, 0, 0], ["Bi", "2h", 0.5, 0.5, 0.2662], ["O", "4i", 0, 0.5, 0.1453], ["Br", "1b", 0, 0, 0.5]], "relaxed_in": "r²SCAN", "starting_structure": "a measured one from the Crystallography Open Database"}, "values": {"filled_shells": {"Lu 5d": {"electrons_per_atom": 1.1, "centre_eV": -3.2, "lower_mark_eV": -5.5, "upper_mark_eV": -1.3}, "Lu 4f": {"electrons_per_atom": 14.0, "centre_eV": -2.26, "lower_mark_eV": -2.5, "upper_mark_eV": -1.8}, "Bi 6s": {"electrons_per_atom": 1.7, "centre_eV": -8.33, "lower_mark_eV": -10.1, "upper_mark_eV": -1.3}, "Bi 6p": {"electrons_per_atom": 1.4, "centre_eV": -3.54, "lower_mark_eV": -4.8, "upper_mark_eV": -1.3}, "O 2p": {"electrons_per_atom": 5.0, "centre_eV": -2.57, "lower_mark_eV": -5.1, "upper_mark_eV": -0.8}, "Br 4p": {"electrons_per_atom": 5.5, "centre_eV": -1.8, "lower_mark_eV": -3.6, "upper_mark_eV": -0.9}}, "shares_within_0.3_eV_of_the_valence_band_top_percent": {"O 2p": 60, "Br 4p": 18, "Bi 6s": 11, "Bi 6p": 5, "Lu 4f": 3, "Lu 5d": 1, "the rest": 2}, "shares_within_0.3_eV_of_the_conduction_band_bottom_percent": {"Bi 6p": 72, "Bi 6s": 4, "Lu 5d": 4, "O 2p": 3, "Br 4p": 2, "the rest": 16}, "shares_of_the_highest_filled_state_percent": {"O 2p": 52, "Br 4p": 24, "Bi 6s": 15, "Bi 6p": 8, "Lu 5d": 1, "the rest": 1}, "shares_of_the_lowest_empty_state_percent": {"Bi 6p": 75, "Lu 5d": 4, "Bi 6s": 4, "the rest": 17}}, "ground_state": {"method": "r²SCAN", "program": "our DFT code", "energy_above_hull_meV_per_atom": 0, "magnetic_order": "none"}, "run_times": {"this_property": ["Our DFT code, r²SCAN single point with density of states (8 atoms, 147 k-points, 1,350-point k-mesh for the density of states): 10 s on 16 vCPUs (AMD EPYC)."]}}